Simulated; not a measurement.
{"formula": "Th", "space_group": "Fm-3m", "property": "relaxed structure and formation energy", "method": {"name": "r²SCAN", "program": "dft", "known_error": "On elements in our tests, it missed measured volumes by 1.5% on average. Its competing phases and elements may have used one too. Put on one zero, their energies agreed within 0.13 meV per atom in nine of ten, but about one magnetic run in fifty ended in another state."}, "notes": ["A learned potential took the relaxation's first steps, and DFT finished it. No distortion of lower symmetry was looked for, except any that an order of spins or orbitals brings, so the crystal may be unstable against one.", "The values with spin–orbit coupling rest on a further run, with no atom moved. All the others leave it out.", "The hull is built from a list of measured and predicted phases of these elements, in the same method. Most of those were relaxed by a learned potential and then loosely by DFT, which in a few left the potential's cell as it was.", "In our tests the cohesive energies of Th to Cm missed by up to 1 eV per atom.", "The states at the Fermi level are averaged over about 0.1 eV.", "The formation energy is relative to fcc Th.", "Thorium has no stable isotope, so this crystal is radioactive."], "structure": {"cell": {"a": 5.04}, "sites": [["Th", "4a", 0, 0, 0]], "relaxed_in": "r²SCAN", "before_relaxation": {"source": "a measured one from the Crystallography Open Database", "space_group": "Fm-3m", "cell": {"a": 5.084}, "sites": [["Th", "4a", 0, 0, 0]]}}, "values": {"formation_energy_eV_per_atom": -0.003, "energy_above_hull_meV_per_atom": 0, "cohesive_energy_eV_per_atom": 5.94, "band_gap_eV": 0.0, "states_at_fermi_level_per_eV_per_atom": 1.16, "unenhanced_sommerfeld_coefficient_mJ_per_K2_per_mol_of_atoms": 2.72, "density_g_per_cm3": 12.04, "volume_Å3_per_atom": 32.01, "magnetic_order": "none", "formation_energy_with_spin_orbit_eV_per_atom": -0.008, "band_gap_with_spin_orbit_eV": 0.0, "states_at_fermi_level_with_spin_orbit_per_eV_per_atom": 1.11, "dimensions_of_bonding": 3, "is_polar": false, "nearest_neighbours_Å": {"Th–Th": 3.56}, "neighbours": {"Th": "12 Th at 3.56 Å [cuboctahedron]"}}, "measured": ["Measured at an unlisted temperature: a = 5.084 Å (Wyckoff, Crystal Structures, volume 1, 1963; COD 9008485). The relaxed volume is 2.6% smaller.", "The measured bulk modulus is 58 GPa, from the elastic constants, on a single crystal (quoted by Liu et al., arXiv:2410.09498, 2024).", "The measured isotropic Poisson's ratio is 0.27, at room temperature (quoted by Wikipedia).", "The measured Debye temperature is 160 K (quoted by KnowledgeDoor's Elements Handbook).", "The measured standard entropy is 51.8 J/(K·mol of atoms), at 298 K (quoted by the CRC Handbook of Chemistry and Physics, 2000).", "The measured resistivity is 15.4 μΩ cm, at 295 K (quoted by Wikipedia).", "The measured superconducting critical temperature is 1.37 K (quoted by Kvashnin et al., arXiv:1711.00278, 2017).", "The measured elastic constants are C₁₁ = 75.3 GPa, C₁₂ = 48.9 GPa and C₄₄ = 47.8 GPa, at 300 K, by ultrasonic resonance and pulse-echo, on single crystals (Armstrong et al., Journal of Applied Physics, 1959).", "Measured: Sommerfeld coefficient 4.32 mJ/(K²·mol of atoms) (α, A1).", "Measured: Sommerfeld coefficient 4.4 mJ/(K²·mol of atoms).", "Measured: band gap 0 eV (a metal, no gap).", "Measured: cohesive energy 137.5 kcal/mol (α, A1, heat of sublimation at 298 K).", "Measured: cohesive energy 575 kJ/mol (enthalpy of atomization).", "Measured: cohesive energy 602 kJ/mol (sublimation enthalpy to atoms).", "Measured: density 11.5 g/cm³ (fcc).", "Measured: density 11.71 g/cm³ (fcc).", "Measured: volume 32.86 Å³/atom (diffraction)."], "notes_on_the_results": {"notes": ["Learned potentials relaxed some other structures of this formula and put them higher, and DFT didn't calculate them. The nearest is in space group Im-3m, and is estimated to lie about 95 meV per atom higher.", "The relaxed crystal is itself among the listed phases, one from the Materials Project, and the Materials Project or the COD lists a sample in its space group.", "No lower state came from starting with parallel spins."]}, "run_times": {"relaxation_and_ground_state": ["r²SCAN single point, 3 runs (1 atom): from 2 s (12×12×12 k-mesh, light settings) to 5 s (7×7×7 k-mesh, spin-polarised) on 4 vCPUs (AMD EPYC), summing to 10 s.", "r²SCAN relaxation, 2 runs (1 atom): 4 s (14×14×14 k-mesh, 5 steps) and 4 s (19×19×19 k-mesh, 2 steps) on 4 vCPUs (AMD EPYC).", "r²SCAN single point with band energies (1 atom, 11×11×11 k-mesh, bands at 199 k-points): 3 s on 4 vCPUs (AMD EPYC).", "r²SCAN single point with density of states (1 atom, 16×16×16 k-mesh): 3 s on 4 vCPUs (AMD EPYC).", "r²SCAN+SOC single point with density of states (1 atom, 16×16×16 k-mesh): 5 s on 4 vCPUs (AMD EPYC).", "Together these used 1.9 vCPU-minutes."]}}